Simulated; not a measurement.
{"formula": "CsNa2GdBr6", "space_group": "R3", "property": "refractive index and optical absorption", "method": {"name": "r²SCAN+rVV10 by independent particles, moved to HSE06's gap, without excitons, local fields, phonons or spin–orbit coupling", "program": "dft", "known_error": "We have no test on magnets, and in our tests on 54 other crystals with direct gaps over 1.2 eV, it missed the refractive index measured below the gap by 3% on average."}, "notes": ["In a magnet one shift for all transitions is crude, and those within an ion's own shell, which colour many such crystals, are missing. r²SCAN+rVV10 misplaces the f levels of Gd, so the transitions from or to them are unreliable.", "The onsets rest on HSE06's gap, which is too narrow in such halides, and leave out excitons, which lower a real edge and so take back part of that error. In our tests on five, that gap lay from 1.5 eV under the measured edge of absorption to 0.3 above it.", "Coordinates of k are in the reciprocal axes of the conventional cell.", "The remaining notes are on the crystal's structure and ground state.", "The gap of a halide in r²SCAN+rVV10 is typically 25 to 35% too narrow, by our tests.", "r²SCAN+rVV10 can choose the wrong magnetic order, or give one to a crystal that really has none."], "caution": "The crystal's structure or ground state is in some doubt; see the notes after the results.", "values": {"refractive_index_at_long_wavelengths": 1.68, "electronic_permittivity": 2.83, "refractive_index_at_589_nm": 1.7, "refractive_index_at_589_nm_by_polarisation": {"across c": 1.7, "along c": 1.71}, "birefringence_at_long_wavelengths": 0.004, "birefringence_at_589_nm": 0.004, "abbe_number": 43, "onset_of_direct_absorption_at_1_per_μm_eV": 5.43, "onset_above_band_gap_eV": 0.06, "onset_of_direct_absorption_at_10_per_μm_eV": 6.64, "direct_absorption_at_589_nm_per_μm": 0, "efficiency_of_an_ideal_solar_cell_0.5_μm_thick_by_direct_absorption_percent": 0.0}, "structure": {"cell": {"a": 7.528, "c": 20.646}, "sites": [["Cs", "3a", 0, 0, 0], ["Na", "3a", 0, 0, 0.2121], ["Na", "3a", 0, 0, 0.7341], ["Gd", "3a", 0, 0, 0.5427], ["Br", "9b", 0.0011, 0.3241, 0.4713], ["Br", "9b", 0.123, 0.7805, 0.2992]], "relaxed_in": "r²SCAN+rVV10", "starting_structure": "a calculated one, made by putting other elements into a structure from the Materials Project or the Crystallography Open Database and relaxing it with the learned potential PET-OMat"}, "ground_state": {"method": "r²SCAN+rVV10", "program": "dft", "energy_above_hull_meV_per_atom": 48, "magnetic_order": "ferromagnetic", "kind_of_order_is_decided_in_this_method": false}, "notes_on_the_results": {"notes": ["Every transition is moved up by 1.95 eV, which makes the least direct gap 5.39 eV, as in HSE06. The band gap in HSE06 is 5.37 eV, and without phonons nothing is absorbed between the two.", "The transition across r²SCAN+rVV10's least direct gap, at a point near k = (0, 0.29, 0.75), is forbidden or nearly so: its Kane energy 2|p|²/m is under 0.01 eV. The first transition at that point whose mean Kane energy is 1 eV or more lies 2.15 eV higher.", "Up to 12 eV, the mean ε₂, smoothed by 0.1 eV, has peaks of 0.34 at 5.6 eV, 2.4 at 7.6 eV and 4.4 at 9.6 eV.", "The remaining notes are on the crystal's structure and ground state.", "The magnetic order is undecided, since the lowest states are too close to rank with confidence. The spins lie 7.5 Å or more apart and hardly couple, so they would be paramagnetic at all but the lowest temperatures."]}, "run_times": {"this_property": ["HSE06 single point with band energies (10 atoms, 16 k-points, bands at 4 k-points, spin-polarised): 44 s on 16 vCPUs (Intel Xeon).", "r²SCAN+rVV10 single point with independent-particle optics (10 atoms, 128 k-points, 118 bands, k·p interpolation between the k-points, spin-polarised): 72 s on 16 vCPUs (Intel Xeon).", "r²SCAN+rVV10 single point with independent-particle optics (10 atoms, 128 k-points, 1 k-point for the optics, 36 empty bands, spin-polarised): 81 s on 16 vCPUs (Intel Xeon).", "Together these used 53 vCPU-minutes."]}}